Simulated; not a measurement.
{"formula": "YAuO2", "space_group": "P6_3/mmc", "property": "spin–orbit splittings at the band edges", "method": {"name": "r²SCAN with spin–orbit coupling", "program": "dft", "known_error": "In our tests on 11 semiconductors with no atom heavier than tellurium, r²SCAN's split-off energies were typically 5% under the measured ones (in Carrier and Wei, arXiv:cond-mat/0403409), while its gaps are usually too narrow, and its spin splittings have had only one test against measurement (Sakano et al., arXiv:1205.3005)."}, "notes": ["The bands, and so the gap, were made self-consistent with spin–orbit coupling, with no atom moved.", "The crystal has an inversion, which with time reversal keeps every level twofold, so no band's spins are split.", "The remaining notes are on the crystal's structure and ground state.", "In our tests on compounds of Rh, Ir, Pd, Pt or Au with oxygen or a halogen, the gap in r²SCAN was typically 30 to 50% narrower than HSE06's, which may itself be too wide.", "With spin–orbit coupling a gap in r²SCAN is usually too narrow, so it needn't be nearer the real one than the gap without."], "structure": {"cell": {"a": 3.556, "c": 12.05}, "sites": [["Y", "2a", 0, 0, 0], ["Au", "2c", "1/3", "2/3", 0.25], ["O", "4f", "1/3", "2/3", 0.0824]], "relaxed_in": "r²SCAN", "starting_structure": "a calculated one from the Materials Project"}, "values": {"r²SCAN_gap_without_the_coupling_eV": 3.07, "r²SCAN_gap_with_the_coupling_eV": 2.76, "valence_top_at": "M", "conduction_bottom_at": "M", "valence_spin_splitting_meV": 0, "valence_spin_splitting_coefficient_α_eV_Å": 0, "conduction_spin_splitting_meV": 0, "conduction_spin_splitting_coefficient_α_eV_Å": 0}, "ground_state": {"method": "r²SCAN", "program": "dft", "energy_above_hull_meV_per_atom": 59, "magnetic_order": "none"}, "notes_on_the_results": {"notes": ["Without the coupling, neither edge is a threefold level that lies clear of the other bands, so no split-off energy is given."]}, "run_times": {"this_property": ["r²SCAN+SOC single point with band energies (8 atoms, 98 k-points, with a search for the band edges over many further k-points): 9 s on 16 vCPUs (AMD EPYC)."]}}